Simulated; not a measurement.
{"formula": "Sc3Zr2N4", "space_group": "C2/m", "property": "plasma frequency and Fermi velocity", "method": {"name": "r²SCAN", "program": "The DFT code and BoltzTraP2 26.3.1", "known_error": "In our tests on 28 metals, its plasma frequencies missed the measured ones by 13% in the median and were mostly too high, most of all in the magnets Fe and FeSn, at 1.7 and 2.6 times the measured."}, "notes": ["BoltzTraP2 interpolated the bands from 448 irreducible k-points. The sums over the Fermi surface are at 300 K, without spin–orbit coupling. The plasma frequency is Drude's, unscreened. All electrons are taken to have one mean free path λ, which isn't calculated. Correlations that make electrons heavier are left out."], "structure": {"cell": {"a": 10.682, "b": 3.228, "c": 7.879, "beta": 120.06}, "sites": [["Sc", "2a", 0, 0, 0], ["Sc", "4i", 0.2063, 0, 0.81], ["Zr", "4i", 0.3942, 0, 0.6097], ["N", "4i", 0.2, 0, 0.2962], ["N", "4i", 0.401, 0, 0.1025]], "relaxed_in": "r²SCAN", "starting_structure": "a calculated one from the Alexandria database"}, "values": {"plasma_frequency_eV": 2.88, "rms_fermi_velocity_1e5_m_per_s": 3.86, "resistivity_times_mean_free_path_1e-16_ohm_m2": 24.7, "lowest_plasma_frequency_eV": 2.78, "highest_plasma_frequency_eV": 2.93, "resistivity_times_mean_free_path_along_best_axis_1e-16_ohm_m2": 21.7, "resistivity_times_mean_free_path_along_worst_axis_1e-16_ohm_m2": 29.4}, "ground_state": {"method": "r²SCAN", "program": "dft", "energy_above_hull_meV_per_atom": 65, "magnetic_order": "none"}, "notes_on_the_results": {"notes": ["The plasma frequency is 2.93 eV along a, 2.92 along b and 2.78 normal to the ab plane, with a root mean square of 2.88.", "The resistivity times λ is 21.7 × 10⁻¹⁶ Ω m² at 10° from the normal to the bc plane, 24.4 along b and 29.4 at 10° from c, with a harmonic mean of 24.7."]}, "run_times": {"this_property": ["r²SCAN single point with band energies, 3 runs (9 atoms, 400 k-points): from 9 s (bands at 198 k-points) to 12 s (bands at 320 k-points) on 16 vCPUs, summing to 30 s.", "BoltzTraP2, band interpolation and Boltzmann transport, 2 runs (9 atoms, 4 bands): 4 s (198 irreducible k-points) and 4 s (448 irreducible k-points) on 4 vCPUs (AMD EPYC).", "Together these used 8.5 vCPU-minutes."]}}